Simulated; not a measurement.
{"formula": "KTaO3", "space_group": "Pm-3m", "property": "relaxed structure and ground state", "method": {"name": "BEEF-vdW", "program": "VASP 6.6.1", "in_general": "The crystal is relaxed with density functional theory in VASP, a plane-wave PAW code, using BEEF-vdW, a nonlocal van der Waals functional that was trained on molecules, solids and surfaces, with spin. DFT starts from a learned potential's guess (PET-MAD or PET-OMat) where that lies near the starting structure, and from the starting structure too where the guess goes far. A few collinear magnetic orders are tried wherever a moment survives, and the relaxation keeps the starting symmetry unless such an order lowers it. All this is at 0 K, for perfectly ordered crystals, without zero-point energy, spin–orbit coupling or a Hubbard U. VASP gives the energies, forces and stresses, and our own optimiser moves the atoms and the cell, with the stress corrected for the finite cutoff."}, "values": {"volume_Å3_per_atom": 13.13, "density_g_per_cm3": 6.78, "formation_energy_eV_per_atom": -2.68, "band_gap_eV": 2.22, "least_direct_gap_eV": 2.85, "magnetic_order": "none"}, "structure": {"cell": {"a": 4.034}, "sites": [["K", "1a", 0, 0, 0], ["Ta", "1b", 0.5, 0.5, 0.5], ["O", "3c", 0, 0.5, 0.5]], "relaxed_in": "BEEF-vdW", "starting_structure": "a measured one from the Crystallography Open Database", "before_relaxation": {"space_group": "Pm-3m", "cell": {"a": 3.988}, "sites": [["K", "1a", 0, 0, 0], ["Ta", "1b", 0.5, 0.5, 0.5], ["O", "3c", 0, 0.5, 0.5]]}}, "measured": ["Measured at 298 K: a = 3.988 Å (Zhurova et al., Acta Crystallographica B, 2000; COD 2102087). The relaxed volume is 3.5% larger."], "notes_on_the_results": {"notes": ["Relaxed KTaO₃: space group Pm-3m, 5 atoms in the primitive cell, 13.13 Å³ per atom, 6.78 g/cm³", "Neighbours: K has 12 O at 2.85 Å [KO₁₂ cuboctahedron]. Ta has 6 O at 2.02 Å [TaO₆ octahedron]. O has 2 Ta at 2.02 Å (180° apart) and 4 K at 2.85 Å. The shortest K–Ta distance is 3.49 Å.", "Formation energy: −2.680 eV per atom, from bcc K (space group Im-3m), bcc Ta (space group Im-3m) and O₂ molecules.", "Magnetism: no moments survive from a start with parallel spins.", "Band gap (BEEF-vdW): 2.22 eV, indirect, from R to Γ. The least direct gap is 2.85 eV, at Γ."]}, "run_times": {"this_calculation": ["VASP, BEEF-vdW single point, 2 runs (5 atoms): 26 s (5×5×5 k-mesh, spin-polarised, light settings) and 31 s (500 k-points) on 16 vCPUs.", "The learned potential PET-OMat, finite-difference Hessian to precondition DFT's relaxation (5 atoms): 14 s on 4 vCPUs (AMD EPYC).", "VASP, BEEF-vdW relaxation (5 atoms, 5×5×5 k-mesh, 3 steps): 35 s on 16 vCPUs (Intel Xeon).", "VASP, BEEF-vdW single point with band energies (5 atoms, 128 k-points, bands at 49 k-points): 26 s on 16 vCPUs (AMD EPYC).", "Together these used 32 vCPU-minutes."]}}